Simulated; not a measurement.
{"formula": "C10H6ClNO", "space_group": "P2_1/c", "property": "relaxed structure and formation energy", "method": {"name": "r²SCAN+rVV10", "program": "dft", "known_error": "On molecular and organic crystals with hydrogen in our tests, none with a Hubbard U, it put 14 formation energies 0.1 eV per atom below their measured enthalpies, and made volumes 5% too small, on average. Its competing phases and elements may have used any of our builds. Put on one zero, their energies agreed within 0.13 meV per atom in nine of ten, but about one magnetic run in fifty ended in another state."}, "notes": ["The hull is built from a list of measured and predicted phases of these elements, in the same method. Most of those were relaxed by a learned potential and then loosely by DFT, which in a few left the potential's cell as it was.", "The formation energy leaves out zero-point energy, which matters with so much hydrogen.", "The cohesive energy is relative to free atoms, and not to free molecules.", "An organic compound can lie far above the hull and still keep, since its bonds change only over high barriers.", "The groups are judged by their atoms' distances, and leave out bonds to metals.", "A label such as C1 counts that element's sites, in the structure's order.", "The formation energy is relative to graphite, H₂ molecules, O₂ molecules, N₂ molecules and Cl₂ molecules.", "Our list of phases has no other structure of this formula, so none was compared.", "In a crystal of molecules, the gap in r²SCAN+rVV10 was typically 35 to 45% narrower than by G₀W₀ in our tests."], "structure": {"cell": {"a": 11.698, "b": 3.741, "c": 19.369, "beta": 115.18}, "sites": [["C", "4e", 0.1168, 0.1441, 0.3549], ["C", "4e", 0.1475, 0.1251, 0.4893], ["C", "4e", 0.1646, 0.0776, 0.3026], ["C", "4e", 0.184, 0.1356, 0.6245], ["C", "4e", 0.1869, 0.0454, 0.432], ["C", "4e", 0.2206, 0.4743, 0.064], ["C", "4e", 0.2828, 0.5916, 0.8254], ["C", "4e", 0.3055, 0.632, 0.9542], ["C", "4e", 0.3331, 0.6662, 0.0778], ["C", "4e", 0.3523, 0.6983, 0.8996], ["H", "4e", 0.0272, 0.2792, 0.3391], ["H", "4e", 0.0607, 0.2267, 0.9755], ["H", "4e", 0.1123, 0.1585, 0.2436], ["H", "4e", 0.2405, 0.0252, 0.6819], ["H", "4e", 0.3198, 0.6393, 0.7835], ["H", "4e", 0.4419, 0.6637, 0.4176], ["O", "4e", 0.0976, 0.1572, 0.1138], ["N", "4e", 0.3749, 0.7405, 0.0276], ["Cl", "4e", 0.4265, 0.8216, 0.1705]], "relaxed_in": "r²SCAN+rVV10", "before_relaxation": {"source": "a measured one from the Crystallography Open Database", "space_group": "P2_1/c", "cell": {"a": 11.878, "b": 3.924, "c": 19.625, "beta": 115.03}, "sites": [["C", "4e", 0.1233, 0.1341, 0.3577], ["C", "4e", 0.1537, 0.1369, 0.4906], ["C", "4e", 0.1678, 0.0504, 0.3063], ["C", "4e", 0.185, 0.1537, 0.6232], ["C", "4e", 0.1914, 0.0477, 0.4341], ["C", "4e", 0.2234, 0.4532, 0.0638], ["C", "4e", 0.2818, 0.6226, 0.8291], ["C", "4e", 0.3054, 0.6303, 0.9563], ["C", "4e", 0.3336, 0.6418, 0.0783], ["C", "4e", 0.3498, 0.7139, 0.9022], ["H", "4e", 0.048, 0.2483, 0.3424], ["H", "4e", 0.0804, 0.2415, 0.9781], ["H", "4e", 0.1226, 0.1077, 0.256], ["H", "4e", 0.228, 0.0645, 0.6712], ["H", "4e", 0.3115, 0.6757, 0.7935], ["H", "4e", 0.4244, 0.6699, 0.4162], ["O", "4e", 0.1019, 0.1518, 0.1129], ["N", "4e", 0.3744, 0.7269, 0.0295], ["Cl", "4e", 0.4248, 0.7782, 0.1704]]}}, "values": {"formation_energy_eV_per_atom": -0.077, "energy_above_hull_meV_per_atom": 314, "cohesive_energy_eV_per_atom": 5.34, "band_gap_eV": 2.57, "gap_is_direct": false, "least_direct_gap_eV": 2.6, "density_g_per_cm3": 1.66, "volume_Å3_per_atom": 10.09, "magnetic_order": "none", "covalent_groups_of_non_metals_per_formula_unit": {"C10H6ClNO": 1}, "dimensions_of_bonding": 0, "is_polar": false, "nearest_neighbours_Å": {"C–H": 1.08, "C–O": 1.22, "C–N": 1.29, "C–C": 1.37, "C–Cl": 1.76}, "neighbours": {"C1, C2, C3, C7 and C10": "1 H at 1.08 to 1.09 Å and 2 C at 1.37 to 1.41 Å (C–C–C 119 to 121°)", "C4": "1 H at 1.10 Å, 1 O at 1.22 Å and 1 C at 1.47 Å (O–C–C 123°)", "C5 and C6": "3 C at 1.38 to 1.47 Å", "C8": "1 N at 1.37 Å and 2 C at 1.40 and 1.43 Å", "C9": "1 N at 1.29 Å, 1 C at 1.42 Å (N–C–C 126°) and 1 Cl at 1.76 Å", "H1, H2, H3, H4, H5 and H6": "1 C at 1.08 to 1.10 Å", "O": "1 C at 1.22 Å", "N": "2 C at 1.29 and 1.37 Å (118° apart)", "Cl": "1 C at 1.76 Å"}, "lowest_mixture_of_other_formulas": [{"formula": "C", "share_of_atoms": 0.526}, {"formula": "NH4Cl", "space_group": "P-43m", "share_of_atoms": 0.316, "formation_energy_eV_per_atom": -0.706, "structure_is_from": "the Materials Project"}, {"formula": "H2O", "space_group": "R-3", "share_of_atoms": 0.158, "formation_energy_eV_per_atom": -1.067, "structure_is_from": "the Materials Project"}], "energy_above_that_mixture_meV_per_atom": 314}, "measured": ["Measured at 290 K: a = 11.878 Å, b = 3.924 Å, c = 19.625 Å and β = 115.03° (Khan et al., Acta Crystallographica E, 2009; COD 2224034). The relaxed volume is 7.5% smaller. In the measured cell, the relaxed fractional coordinates put every atom but H within 0.18 Å of its measured place, and every H within 0.30 Å. A measured place of H is often rough, above all where it was found with X-rays, which hardly see H and put it too near the atom that it is bonded to."], "notes_on_the_results": {"notes": ["DFT reaches this structure both by itself and after a learned potential has taken the relaxation's first steps. No distortion of lower symmetry was looked for, except any that an order of spins or orbitals brings, so the crystal may be unstable against one.", "Its volume ends 7% smaller than in the measured structure from which it began. The calculation leaves out thermal and zero-point expansion.", "The strongest bonds, judged by their lengths, form separate C₁₀H₆ONCl groups, and the shortest contact between those is H–H at 2.24 Å. Between atoms other than H it is C–O at 3.11 Å.", "No moments survive from a start with parallel spins.", "The band gap is indirect, from a point near k = (0.5, 0.31, −0.14) to the zone-boundary point k = (0, 0.5, 0). The least direct gap lies at a point near k = (0.49, 0.4, −0.04). Here k is in the reciprocal axes of the conventional cell."]}, "run_times": {"relaxation_and_ground_state": ["The learned potential PET-MAD, first guess at the structure, which DFT may not use (76 atoms): 23 s on 4 vCPUs (Intel Xeon).", "r²SCAN+rVV10 single point, 2 runs (76 atoms, 12 k-points, spin-polarised): 13 to 16 s each on 16 vCPUs (AMD EPYC).", "r²SCAN+rVV10 relaxation, 4 runs (76 atoms): from 10 s (12 k-points, 2 steps) to 27 s (60 k-points, 2 steps) on 16 vCPUs, summing to 80 s.", "r²SCAN+rVV10 single point with band energies, 3 runs (76 atoms, 12 k-points): from 16 s (bands at 46 k-points) to 22 s (bands at 39 k-points) on 16 vCPUs, summing to 59 s.", "Together these used 46 vCPU-minutes."]}}